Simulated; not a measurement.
{"formula": "Fr3Br2F", "space_group": "Cmcm", "property": "electric field gradients and quadrupole couplings", "method": {"name": "r²SCAN+rVV10", "program": "dft", "known_error": "In our tests on 74 crystals, 83 quadrupole couplings of various elements lay typically 10% from the measured ones, and within 25% four times in five, though small ones can be far off."}, "notes": ["The gradients are for atoms at rest. Vzz is the tensor's principal value of largest size. A coupling is the size of eQVzz/h, for the isotope's tabulated quadrupole moment Q (Stone, IAEA, INDC(NDS)-0833, 2021). A site's number counts its element's sites in the structure's order.", "We haven't compared a gradient at Fr1 and Fr2 with measurement, so the known error doesn't cover it.", "The values leave out spin–orbit coupling.", "The remaining notes are on the crystal's structure and ground state.", "Nearly all the compounds of Fr from which the hull is built are copies of like elements' compounds, so a missing competing phase is likelier than usual.", "The gap of a halide in r²SCAN+rVV10 is typically 25 to 35% too narrow, by our tests.", "With spin–orbit coupling a gap in r²SCAN+rVV10 is usually too narrow, so it needn't be nearer the real one than the gap without."], "values": {"sites": {"Fr1": {"Vzz_1e21_V_per_m2": 35.9, "asymmetry": 0.47}, "Fr2": {"Vzz_1e21_V_per_m2": -11.9, "asymmetry": 0.29}, "Br1": {"Vzz_1e21_V_per_m2": -2.69, "asymmetry": 0.06, "Vzz_axis": "along c", "isotope": "79Br", "quadrupole_coupling_size_MHz": 20.1, "highest_NQR_line_MHz": 10.0}, "Br2": {"Vzz_1e21_V_per_m2": 3.26, "asymmetry": 0.23, "Vzz_axis": "along c", "isotope": "79Br", "quadrupole_coupling_size_MHz": 24.3, "highest_NQR_line_MHz": 12.3}, "F": {"Vzz_1e21_V_per_m2": 0.25, "asymmetry": 0.44}}}, "structure": {"cell": {"a": 4.645, "b": 25.564, "c": 8.347}, "sites": [["Fr", "4c", 0, 0.2181, 0.25], ["Fr", "8f", 0, 0.4177, 0.0102], ["Br", "4c", 0, 0.0064, 0.25], ["Br", "4c", 0, 0.831, 0.25], ["F", "4c", 0, 0.6539, 0.25]], "relaxed_in": "r²SCAN+rVV10", "starting_structure": "a guess, made by putting other elements into another crystal's structure, with its cell estimated from like compounds, by learned potentials and a fit to DFT's volumes"}, "ground_state": {"method": "r²SCAN+rVV10", "program": "dft", "energy_above_hull_meV_per_atom": 54, "magnetic_order": "none"}, "notes_on_the_results": {"notes": ["By Löwdin's projections, Br1's p orbital along the axis of Vzz holds 1.93 electrons, and the two across it 1.92 each on average; Br2's p orbital along the axis of Vzz holds 1.92 electrons, and the two across it 1.93 each on average. These counts move charge from anions to cations, so they compare only between sites with like neighbours, and to about 0.03 electron. In our tests an imbalance of under 0.2 electron followed the gradient poorly."]}, "run_times": {"this_property": ["r²SCAN+rVV10 single point with electric field gradients (12 atoms, 135 k-points): 11 s on 16 vCPUs (AMD EPYC).", "r²SCAN+rVV10 single point (12 atoms, 135 k-points): 41 s on 16 vCPUs (Intel Xeon).", "Together these used 14 vCPU-minutes."]}}